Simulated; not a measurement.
{"formula": "ScTa3C4", "space_group": "Cmmm", "property": "relaxed structure and formation energy", "method": {"name": "r²SCAN", "program": "dft", "known_error": "On alloys and other crystals with few anions or none in our tests, it missed measured formation enthalpies by 0.05 eV per atom and volumes by 1.5% on average. Its competing phases and elements may have used any of our builds. Put on one zero, their energies agreed within 0.13 meV per atom in nine of ten, but about one magnetic run in fifty ended in another state."}, "notes": ["A learned potential took the relaxation's first steps, and DFT finished it. No distortion of lower symmetry was looked for, except any that an order of spins or orbitals brings, so the crystal may be unstable against one.", "The values with spin–orbit coupling rest on a further run, with no atom moved. All the others leave it out.", "The hull is built from a list of measured and predicted phases of these elements, in the same method. Most of those were relaxed by a learned potential and then loosely by DFT, which in a few left the potential's cell as it was.", "In our tests the cohesive energies of 22 transition metals missed by 0.4 eV per atom on average, and a compound carries its elements' errors in proportion.", "The states at the Fermi level are averaged over about 0.1 eV.", "A label such as Ta1 counts that element's sites, in the structure's order.", "The formation energy is relative to hcp Sc (ferromagnetic in r²SCAN, unlike the real metal; the moments lower that metal by about 40 meV per Sc atom), bcc Ta and graphite.", "Our list of phases has no other structure of this formula, so none was compared."], "values": {"formation_energy_eV_per_atom": -0.808, "energy_above_hull_meV_per_atom": 0, "cohesive_energy_eV_per_atom": 8.1, "band_gap_eV": 0.0, "states_at_fermi_level_per_eV_per_atom": 0.26, "unenhanced_sommerfeld_coefficient_mJ_per_K2_per_mol_of_atoms": 0.61, "density_g_per_cm3": 11.66, "volume_Å3_per_atom": 11.31, "magnetic_order": "none", "formation_energy_with_spin_orbit_eV_per_atom": -0.802, "band_gap_with_spin_orbit_eV": 0.0, "states_at_fermi_level_with_spin_orbit_per_eV_per_atom": 0.26, "dimensions_of_bonding": 3, "is_polar": false, "nearest_neighbours_Å": {"Ta–C": 2.21, "Sc–C": 2.27}, "neighbours": {"Sc": "6 C (2 at 2.27 and 4 at 2.29 Å), 2 Sc at 3.17 Å and 10 Ta (8 at 3.17 and 2 at 3.18 Å) [ScC₆ octahedron]", "Ta1": "6 C at 2.21 Å, 10 Ta at 3.17 Å and 2 Sc at 3.18 Å [TaC₆ octahedron]", "Ta2": "6 C (2 at 2.24 and 4 at 2.25 Å), 8 Ta (6 at 3.17 and 2 at 3.18 Å) and 4 Sc at 3.17 Å [TaC₆ octahedron]", "C1": "4 Ta (2 at 2.21 and 2 at 2.24 Å) and 2 Sc at 2.29 Å", "C2": "5 Ta (1 at 2.21 and 4 at 2.25 Å) and 1 Sc at 2.27 Å"}, "lowest_mixture_of_other_formulas": [{"formula": "ScTa2C3", "space_group": "Immm", "share_of_atoms": 0.5, "formation_energy_eV_per_atom": -0.83, "structure_is_from": "Alexandria"}, {"formula": "ScTa5C6", "space_group": "C2/m", "share_of_atoms": 0.5, "formation_energy_eV_per_atom": -0.783, "structure_is_from": "Alexandria"}], "energy_above_that_mixture_meV_per_atom": -1}, "structure": {"cell": {"a": 6.367, "b": 8.967, "c": 3.171}, "sites": [["Sc", "2a", 0, 0, 0], ["Ta", "2b", 0.5, 0, 0], ["Ta", "4f", 0.25, 0.25, 0.5], ["C", "4h", 0.2585, 0, 0.5], ["C", "4i", 0, 0.253, 0]], "relaxed_in": "r²SCAN", "before_relaxation": {"source": "a calculated one from the Alexandria database", "space_group": "Cmmm", "cell": {"a": 6.401, "b": 9.008, "c": 3.174}, "sites": [["Sc", "2a", 0, 0, 0], ["Ta", "2b", 0.5, 0, 0], ["Ta", "4f", 0.25, 0.25, 0.5], ["C", "4h", 0.2581, 0, 0.5], ["C", "4i", 0, 0.2527, 0]]}}, "notes_on_the_results": {"notes": ["Through its 6 C, Sc shares edges with 2 Sc and 10 Ta, and corners with 6 Ta. Through its 6 C, Ta1 shares edges with 2 Sc and 10 Ta, and corners with 6 Sc. Through its 6 C, Ta2 shares edges with 4 Sc and 8 Ta, and corners with 6 Ta (Ta–C–Ta 177 to 179°).", "The relaxed crystal is itself among the listed phases, one from Alexandria.", "No lower state came from starting with parallel spins."]}, "run_times": {"relaxation_and_ground_state": ["The learned potential PET-MAD, first guess at the structure, which DFT may not use (8 atoms): 11 s on 4 vCPUs (Intel Xeon).", "r²SCAN single point, 4 runs (8 atoms): from 4 s (336 k-points, light settings) to 14 s (960 k-points) on 4 vCPUs, summing to 36 s.", "r²SCAN single point (8 atoms, 336 k-points, spin-polarised, light settings): 7 s on 16 vCPUs (AMD EPYC).", "r²SCAN relaxation (8 atoms, 432 k-points, 5 steps): 11 s on 4 vCPUs (Intel Xeon 6975P-C).", "r²SCAN relaxation (8 atoms, 960 k-points, 4 steps): 6 s on 16 vCPUs (AMD EPYC).", "r²SCAN single point with band energies (8 atoms, 432 k-points, bands at 403 k-points): 13 s on 4 vCPUs (AMD EPYC 9R45).", "r²SCAN single point with density of states (8 atoms, 250 k-points, 2,000-point k-mesh for the density of states): 18 s on 4 vCPUs (Intel Xeon 6975P-C).", "r²SCAN+SOC single point with density of states (8 atoms, 250 k-points, 2,000-point k-mesh for the density of states): 45 s on 4 vCPUs (Intel Xeon Platinum 8488C).", "Together these used 12 vCPU-minutes."]}}